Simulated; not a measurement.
{"formula": "ZnTiO3", "space_group": "R-3", "property": "Seebeck coefficient against doping and temperature", "of": {"carriers": "electrons"}, "method": {"name": "Boltzmann equation at a constant relaxation time, on HSE06's bands with spin–orbit coupling, as our own script fitted them to its levels and r²SCAN's", "program": "The DFT code and BoltzTraP2 26.3.1", "known_error": "In our only tests with gaps over 1 eV in r²SCAN, on three oxides and TiCoSb, whose gaps reach 2.2 eV, it fell short of all 14 measured coefficients, typically by a third."}, "notes": ["BoltzTraP2 interpolated the bands from 341 k-points that symmetry leaves distinct, and misses further points near the edges by about 1 meV.", "Each mass is that of one parabolic band with as many electrons and the same conductivity or Seebeck coefficient.", "The values without an axis are for grains of all orientations side by side.", "While one sign of carrier conducts, the coefficient depends on how the relaxation time changes with energy, and not on its length. The second set of values has scattering in proportion to the density of states, which in doped crystals missed measurements by more, nearly always falling short, and sometimes had the wrong sign.", "Doping only moves the Fermi level in the static crystal's bands, which is crude at 10²¹ per cm³. Phonon drag and polarons are left out, and whether the crystal can be so doped or so heated isn't calculated.", "The remaining notes are on the crystal's structure and ground state.", "In a wide-gap oxide of Ti, V, Nb, Ta, Mo or W, the gap in r²SCAN is typically 0 to 15% below the measured edge of absorption, by our tests."], "caution": "Some of these results are doubtful; see the notes after them.", "structure": {"cell": {"a": 5.071, "c": 13.872}, "sites": [["Zn", "6c", 0, 0, 0.1393], ["Ti", "6c", 0, 0, 0.3541], ["O", "18f", 0.0164, 0.3702, 0.9209]], "relaxed_in": "r²SCAN", "starting_structure": "a calculated one from the Materials Project"}, "values": {"net_doping_per_cm3": [1e+18, 1e+19, 1e+20, 1e+21], "seebeck_coefficient_microvolt_per_K": {"300 K": [-799, -600, -402, -205], "600 K": [-844, -646, -447, -247], "900 K": [-870, -671, -473, -273]}, "seebeck_coefficient_with_scattering_by_density_of_states_microvolt_per_K": {"300 K": [-772, -574, -377, -190], "600 K": [-839, -641, -442, -245], "900 K": [-868, -669, -471, -272]}, "seebeck_coefficient_by_axis_microvolt_per_K": {"a": {"300 K": [-798, -600, -402, -205], "600 K": [-843, -645, -446, -247], "900 K": [-869, -670, -472, -272]}, "c": {"300 K": [-800, -601, -403, -206], "600 K": [-847, -649, -450, -251], "900 K": [-874, -676, -477, -278]}}, "conductivity_over_relaxation_time_1e18_per_ohm_m_s": {"300 K": [0.0088, 0.088, 0.88, 8.6], "600 K": [0.0074, 0.074, 0.73, 7.1], "900 K": [0.0062, 0.062, 0.62, 6.0]}, "conductivity_over_relaxation_time_by_axis_1e18_per_ohm_m_s": {"a": {"300 K": [0.011, 0.11, 1.1, 11], "600 K": [0.0092, 0.092, 0.91, 8.9], "900 K": [0.0077, 0.077, 0.77, 7.5]}, "c": {"300 K": [0.0044, 0.044, 0.44, 4.3], "600 K": [0.0037, 0.037, 0.37, 3.6], "900 K": [0.0032, 0.032, 0.32, 3.1]}}, "fermi_level_above_the_conduction_band_bottom_eV": {"300 K": [-0.18, -0.12, -0.06, 0.0], "600 K": [-0.41, -0.29, -0.17, -0.05], "900 K": [-0.65, -0.47, -0.29, -0.11]}, "conductivity_mass_in_electron_masses": {"300 K": [3.2, 3.2, 3.2, 3.3], "600 K": [3.8, 3.8, 3.8, 3.9], "900 K": [4.6, 4.6, 4.6, 4.7]}, "seebeck_mass_in_electron_masses": {"300 K": [11, 11, 11, 10], "600 K": [7.5, 7.6, 7.5, 7.2], "900 K": [6.1, 6.1, 6.1, 5.9]}, "highest_power_factor_over_relaxation_time_1e10_W_per_m_K2_s": {"300 K": 36, "600 K": 44, "900 K": 45}, "doping_at_that_power_factor_per_cm3": {"300 K": 1e+21, "600 K": 1e+21, "900 K": 1e+21}, "seebeck_coefficient_at_that_power_factor_microvolt_per_K": {"300 K": -205, "600 K": -247, "900 K": -273}, "gap_of_these_bands_eV": 4.77}, "ground_state": {"method": "r²SCAN", "program": "dft", "energy_above_hull_meV_per_atom": 9, "magnetic_order": "none"}, "notes_on_the_results": {"notes": ["The bands are r²SCAN's, corrected by a fit to HSE06's own levels at 46 k-points. Near the edges the fit misses a point that is left out of it by about 4 meV, on average.", "The bands have a gap of 4.77 eV, against a gap of 3.49 eV in r²SCAN with spin–orbit coupling.", "Within 0.3 eV of their bottom, the conduction bands have minima at a point near k = (0.07, 0.4, 0.31) (6 valleys). Here k is in the reciprocal axes of the conventional cell. Valleys with a barrier of under 15 meV between them count as one.", "The highest power factor is sought among the dopings of 10¹⁷ to 10²¹ per cm³ that give the coefficient the carriers' own sign, and leave the Fermi level within 0.5 eV of the gap. At 300, 600 and 900 K it is still rising at one of those limits.", "The remaining notes are on the crystal's structure and ground state.", "Only estimates put some other structures of this formula higher, so one may still be lower. They rest partly on a stored DFT result in the DFT code's r²SCAN, and partly on structures that a learned potential relaxed, and DFT didn't."]}, "run_times": {"this_property": ["r²SCAN+SOC single point with band energies, 5 runs (10 atoms, 98 k-points): from 6 s (bands at 10 k-points) to 43 s (bands at 148 k-points) on 16 vCPUs, summing to 1.9 min.", "r²SCAN+SOC single point with band energies (10 atoms, 98 k-points, bands at 6 k-points): 13 s on 4 vCPUs (AMD EPYC).", "Gaussian-process model of a hybrid's correction to the bands, 3 runs: 2 s each on 4 vCPUs (AMD EPYC), summing to 6 s.", "HSE06+SOC single point with band energies, 2 runs (10 atoms, 50 k-points, light settings): 3.4 min (bands at 16 k-points) and 6.0 min (bands at 20 k-points) on 16 vCPUs (AMD EPYC).", "BoltzTraP2, band interpolation and Boltzmann transport (10 atoms, 13 bands, 341 irreducible k-points): 11 s on 4 vCPUs (AMD EPYC).", "BoltzTraP2, band interpolation and search for valleys (10 atoms, 13 bands, 341 irreducible k-points): 5 s on 4 vCPUs (AMD EPYC).", "Together these used 3.0 vCPU-hours."]}}